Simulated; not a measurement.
{"formula": "CuIrF6", "space_group": "P-1", "property": "band gap", "method": {"name": "HSE06, without phonons or spin–orbit coupling", "program": "dft", "known_error": "In our tests on 44 magnetic insulators of 3d metals, HSE06 missed the measured gap, mostly an edge of absorption, by 0.7 eV on average, and was usually too wide."}, "notes": ["The least direct gap is taken within one spin.", "HSE06 with spin–orbit coupling isn't set up here for magnets.", "Spin–orbit coupling, which is left out, may change this gap.", "An atomic sphere holds only a third to three quarters of a 4d or 5d ion's spin.", "Coordinates of k are in the reciprocal axes of the conventional cell.", "The remaining notes are on the crystal's structure and ground state.", "The ground state's two gaps alone don't show whether spin–orbit coupling has inverted the bands.", "The magnetic orders were compared without spin–orbit coupling, which is strong on Ir, and can change which is lowest.", "r²SCAN can choose the wrong magnetic order, or give one to a crystal that really has none."], "structure": {"cell": {"a": 4.848, "b": 4.959, "c": 5.358, "alpha": 62.77, "beta": 88.93, "gamma": 61.37}, "sites": [["Cu", "1a", 0, 0, 0], ["Ir", "1f", 0.5, 0, 0.5], ["F", "2i", 0.1099, 0.1411, 0.2586], ["F", "2i", 0.2461, 0.1533, 0.7529], ["F", "2i", 0.4194, 0.4725, 0.2614]], "relaxed_in": "r²SCAN", "starting_structure": "a calculated one, made by putting other elements into a structure from the Materials Project or the Crystallography Open Database and relaxing it with the learned potential PET-OMat"}, "values": {"band_gap_eV": 2.06, "gap_type": "indirect", "valence_top_at": "zone-boundary point k = (0.5, 0, −0.5)", "conduction_bottom_at": "zone-boundary point k = (0.5, 0.5, 0)", "least_direct_gap_eV": 2.11, "least_direct_gap_at": "zone-boundary point k = (0.5, 0.5, 0)", "band_gap_with_spin_orbit_eV": null, "sizes_of_the_largest_moments_within_atomic_spheres_μB": {"Cu": 0.84, "Ir": 0.54}}, "ground_state": {"method": "r²SCAN", "program": "dft", "energy_above_hull_meV_per_atom": 0, "band_gap_eV": 0.29, "band_gap_with_spin_orbit_eV": 0.24, "magnetic_order": "ferromagnetic"}, "notes_on_the_results": {"notes": ["Both edges belong to the minority spin.", "The remaining notes are on the crystal's structure and ground state.", "The crystal's relaxation began in space group R-3 with 8 atoms in the primitive cell, and didn't keep that symmetry."]}, "run_times": {"this_property": ["HSE06 single point with band energies, 2 runs (8 atoms, 80 k-points, spin-polarised): 27 s (bands at 7 k-points) and 30 s (bands at 10 k-points) on 16 vCPUs (AMD EPYC)."]}}